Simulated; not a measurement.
{"property": "adsorption energy", "adsorbate": "O3", "adsorbate_name": "ozone", "adsorbate_formula": "O3", "surface": "Cu(100), with half a layer of Cl in fourfold hollows (c(2×2))", "series": ["Adsorption of oxidants on Cu(100), with half a layer of Cl in fourfold hollows (c(2×2)), changing the oxidant"], "definition": "The energy of the slab with one adsorbate, less those of the relaxed clean slab and the free adsorbate, so that a negative one means binding. It has no zero-point, thermal or spin–orbit term.", "method": "Plane-wave PAW DFT, with a dipole correction and Gaussian smearing of 0.2 eV, extrapolated to none. r²SCAN+rVV10 relaxed the slabs at a cutoff of 570 eV with a shifted 2×2 mesh, and their energies are single points with a shifted 4×4 mesh. rev-vdW-DF2 and vdW-DF2 each relaxed the lowest structure and its references again, with no search of its own (so a looser form may be lower in it) and with the slab scaled to its own lattice, at 510 eV (570 for vdW-DF2). The free adsorbate is in a box, at Γ with 0.01 eV of smearing. The DFT code's cutoffs are the middle of a smooth edge, and its single points have its search for lower electronic states. The slab's runs have no spin.", "slab": "The slab was cut from the bulk crystal, with 4 atomic layers. The lowest 2 are held at the bulk's places. Its cell has 64 Cu and 8 Cl, and one adsorbate on one side, which is 0.99 per nm².", "search": "The learned potential PET-MAD with D3 and another learned potential proposed poses from 208 starts and 24 further moves. DFT took a few steps in 13 trials, and went on to relax 5. The search was for the whole molecule, and didn't look for its reactions, whose products may lie much lower. Starts were put in contact, so a barrier may lie between the gas and a structure here.", "known_errors": "This sort of face wasn't checked against measurements. On others r²SCAN+rVV10 mostly bound small adsorbates too strongly, with mean errors of 23% for atoms, radicals and CO on bare metals, 31% for other molecules there and 41% on bare conducting compounds. Against the RPA on its own structures, on Cu, Ru, Mo and TiN, r²SCAN+rVV10 bound molecules more strongly by 0.42 eV on average (44%, in 38 cases), and atoms and radicals by 0.45 eV (12%, in 17). rev-vdW-DF2 did so by 21% and 13%. In 70 random cases, two searches that were at least as thorough as this one differed by over 0.05 eV in five (by up to 1.2 eV, or about 50%), and in a sixth only one of them found a minimum with the molecule whole. So a lower structure is missed in a few per cent or more. In 25 cases, 1.3 to 2 times the area moved the energy by 0.02 eV on average (1%), and 0.19 at most. On ten metallic faces two more held layers moved CO's and O's energies by 0.06 eV on average (2%), and by 0.13 at most.", "adsorption_energy_eV": {"r²SCAN+rVV10": -0.68, "rev-vdW-DF2": -0.54, "vdW-DF2": -0.88}, "agreement": "The 3 functionals agree on the sign. They span 0.34 eV, or 50% of r²SCAN+rVV10's value.", "lower_product_from_another_start": {"about": "So in r²SCAN+rVV10 the whole adsorbate is at best metastable. The barrier to this wasn't calculated and may be high, and other products may lie lower.", "binding": "It is split into O2 (with no bond to the surface) and O (bonded to the surface's Cu). Within the adsorbate 1 O–O bond opened.", "energy_from_the_same_zero_eV": {"r²SCAN+rVV10": -1.5, "rev-vdW-DF2": -1.41, "vdW-DF2": -1.8}}, "in_r²SCAN+rVV10": {"geometry": {"about": "A bond here is a distance within 0.4 Å of the sum of two covalent radii, or 0.3 Å with H.", "binding": "2 of its O are each bonded to 2 Cu of the surface. Within the slab 2 Cu–Cl bonds opened and 2 Cu–Cl bonds formed.", "bonds_to_the_surface": {"adsorbate O (which had bonds to 1 O) to surface Cu (which had 2 Cl among its neighbours)": {"ang": [1.94, 1.94, 2.0, 2.0], "bond_index_ICOBI": [0.2, 0.2, 0.19, 0.19]}}, "height_of_its_lowest_O_over_the_outermost_Cl_ang": -0.15, "its_most_changed_bonds_free_and_adsorbed_ang": {"O–O": [[1.257, 1.404], [1.257, 1.404]]}, "largest_move_in_the_slab_but_for_H_ang": {"Cl": 2.69}, "shortest_distance_to_its_periodic_images_ang": 7.76}, "parts_of_the_energy_eV": {"straining_the_slab": 1.83, "straining_the_adsorbate": 0.92, "joining_the_two_in_those_shapes": -3.43}, "rVV10's_term_within_the_whole_eV": -0.34, "bader_charges_e": {"net_on_the_adsorbate's_atoms": -1.05, "at_its_closest_bonds_before_and_after": {"adsorbate O (which had bonds to 1 O)": [-0.12, -0.53], "surface Cu (which had 2 Cl among its neighbours)": [0.26, 0.32]}}, "dipole_of_the_free_adsorbate_debye": 0.65, "work_function_clean_and_covered_eV": [5.36, 5.98], "d_band_centre_of_the_clean_site_from_the_fermi_level_eV": {"Cu": -2.6}, "vibrations": {"about": "Harmonic and unscaled. The slab is fixed but for atoms bonded to the adsorbate (unless 6.5 or more times as heavy as their partner), so some modes are partly the slab's. The zero-point change is with all of it fixed. The adsorbed list has only modes with over 12% of their kinetic energy on the adsorbate. Modes against the surface are rough, and those under 100 cm⁻¹ aren't listed.", "free_per_cm": [1244, 1152, 749], "adsorbed_per_cm": [853, 684, 593, 394, 393, 355, 339, 230, 180, 180, 168, 140, 113], "change_of_zero_point_energy_on_adsorption_eV": 0.04}, "other_relaxed_structures": [{"binding": "No atom of it is within bonding distance of the surface, and it has no ordinary hydrogen bond.", "energy_from_the_same_zero_eV": -0.3}], "structure": {"about": "In Å, from the slab's nearest atom, with z along the outward normal.", "cell_ang": [[10.07, 0.0, 0.0], [0.0, 10.07, 0.0], [0.0, 0.0, 24.0]], "adsorbate": ["O -0.08 -1.17 1.55", "O -1.23 -1.27 2.34", "O -2.39 -1.17 1.55"], "nearest_atoms_of_the_slab": ["Cu 0.00 0.00 0.00", "Cu -2.47 0.00 0.00", "Cu 0.06 -2.54 0.10", "Cu -2.53 -2.54 0.10", "Cl -1.23 -3.98 1.53", "Cl -3.98 1.26 1.64", "Cl 1.51 1.26 1.64", "Cu 2.53 -0.03 0.00", "Cu -5.01 -0.03 0.00", "Cu 2.54 -2.55 0.06", "Cu -5.01 -2.55 0.06", "Cl 1.89 -3.85 1.82", "Cl -4.36 -3.85 1.82", "Cu -1.24 -1.30 -1.74", "Cu 1.28 -1.31 -1.76", "Cu -3.75 -1.31 -1.76", "Cl 3.80 -1.17 1.63"]}}, "as_the_other_functionals_relaxed_it": {"rev-vdW-DF2": {"lattice_longer_by_percent": 1.3, "bond_from_its_O_to_Cu_ang": 1.97}, "vdW-DF2": {"lattice_longer_by_percent": 5.4, "binding": "2 of its O are each bonded to 2 Cu of the surface. Within the slab 4 Cu–Cl bonds opened and 2 Cu–Cl bonds formed.", "bond_from_its_O_to_Cu_ang": 2.01}}, "orbital_levels_from_the_vacuum_eV": {"about": "An empty level within 1.2 eV of the vacuum is left out.", "r²SCAN+rVV10": {"free_adsorbate": {"highest_filled": -8.2, "lowest_empty": -6.0}}}, "runs_below": "They are those on the slab with its adsorbate, and any that ran out of memory. The references' had like inputs, and are left out with their warnings. The first steps were stopped after six on purpose, which the DFT code can call a failure.", "run_times": ["relaxations with a learned potential, and not DFT (75 atoms): 8 s on one shared H100.", "search for poses with the learned potential PET-MAD-S 1.6.0 and D3 (75 atoms): 861 s on 16 vCPUs (AMD EPYC).", "r²SCAN+rVV10 first steps from several poses in the DFT code, 4 runs (75 atoms): 725 to 1,789 s each on 8 vCPUs (AMD EPYC, Intel Xeon).", "r²SCAN+rVV10 relaxation, 2 runs (75 atoms): 107 to 237 s each on 8 vCPUs (AMD EPYC).", "r²SCAN+rVV10 forces at displaced structures, for vibrations, in the DFT code (75 atoms): 5,171 s on 8 vCPUs (Intel Xeon).", "r²SCAN+rVV10 single point, 3 runs (75 atoms): 161 to 1,395 s each on 16 vCPUs (AMD EPYC, Intel Xeon).", "rev-vdW-DF2 relaxation, 2 runs (75 atoms): 142 to 330 s each on 8 vCPUs (AMD EPYC, Intel Xeon).", "rev-vdW-DF2 single point, 2 runs (75 atoms): 96 to 148 s each on 16 vCPUs (Intel Xeon).", "vdW-DF2 relaxation, 2 runs (75 atoms): 194 to 226 s each on 8 vCPUs (AMD EPYC).", "vdW-DF2 single point, 2 runs (75 atoms): 151 to 240 s each on 16 vCPUs (Intel Xeon)."]}